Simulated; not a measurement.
{"formula": "C7H7Cl5Ru", "space_group": "P-1", "property": "effective masses", "method": {"name": "r²SCAN+rVV10 without spin–orbit coupling or phonons, as the bare bands' conductivity masses, averaged over each edge's carriers at 300 K", "program": "The DFT code and BoltzTraP2 26.3.1"}, "notes": ["A carrier's mass is the harmonic mean over directions.", "The distance to the next band is the least at one k-point, among the states within 0.1 eV of the edge.", "A density-of-states mass gives the effective density of states at 300 K, and can lie under the conductivity mass where a band isn't parabolic.", "Values are capped at 50 mₑ. A heavier mass is only rough, and the interpolation's noise can make it far too light.", "Coordinates of k are in the reciprocal axes of the conventional cell.", "The remaining notes are on the crystal's structure and ground state.", "In a crystal of molecules, the gap in r²SCAN+rVV10 was typically 35 to 45% narrower than by G₀W₀ in our tests."], "values": {"electron_mass_mₑ": 14, "electron_masses_by_direction_mₑ": {"at 9° from b": 7.3, "at 13° from the normal to the bc plane": 16, "at 26° from c": "over 50"}, "electron_density_of_states_mass_mₑ": 8.9, "effective_density_of_conduction_states_at_300_K_per_cm3": 6.6e+20, "conduction_bottom_at": "Γ", "distance_to_the_next_conduction_band_eV": 0.17, "hole_mass_mₑ": 9.6, "hole_masses_by_direction_mₑ": {"at 17° from a": 5.4, "at 11° from [10−1]": 8.4, "at 3° from the normal to the ac plane": "over 50"}, "hole_density_of_states_mass_mₑ": 7.6, "effective_density_of_valence_states_at_300_K_per_cm3": 5.2e+20, "valence_top_at": "zone-boundary point k = (0, 0.5, 0)", "distance_to_the_next_valence_band_eV": 0.06}, "structure": {"cell": {"a": 7.935, "b": 8.098, "c": 9.611, "alpha": 68.92, "beta": 69.46, "gamma": 86.28}, "sites": [["Ru", "2i", 0.1103, 0.4467, 0.3168], ["C", "2i", 0.199, 0.3621, 0.1154], ["C", "2i", 0.219, 0.2235, 0.2479], ["C", "2i", 0.2762, 0.5359, 0.0678], ["C", "2i", 0.2776, 0.0811, 0.775], ["C", "2i", 0.3176, 0.2601, 0.3333], ["C", "2i", 0.3717, 0.5695, 0.1559], ["C", "2i", 0.3964, 0.4313, 0.2875], ["H", "2i", 0.1134, 0.3401, 0.0564], ["H", "2i", 0.1505, 0.0939, 0.2905], ["H", "2i", 0.1872, 0.1856, 0.7498], ["H", "2i", 0.2511, 0.6431, 0.9723], ["H", "2i", 0.3209, 0.1574, 0.4416], ["H", "2i", 0.4162, 0.7047, 0.129], ["H", "2i", 0.4611, 0.4596, 0.3593], ["Cl", "2i", 0.0562, 0.707, 0.398], ["Cl", "2i", 0.1784, 0.5123, 0.7129], ["Cl", "2i", 0.226, 0.9017, 0.7286], ["Cl", "2i", 0.2456, 0.0099, 0.9811], ["Cl", "2i", 0.4985, 0.8293, 0.3435]], "relaxed_in": "r²SCAN+rVV10", "starting_structure": "a measured one from the Crystallography Open Database"}, "ground_state": {"method": "r²SCAN+rVV10", "program": "dft", "energy_above_hull_meV_per_atom": 158, "magnetic_order": "none"}, "notes_on_the_results": {"notes": ["Electrons, whose edge lies at Γ: 7.30 mₑ at 9° from b, 15.8 at 13° from the normal to the bc plane and 67 at 26° from c, with a harmonic mean of 13.9. Their density-of-states mass, with all bands and valleys, is 8.86 mₑ. At the edge's own wavevector, the next band lies 0.22 eV higher. Among the states within 0.1 eV of the edge, that vertical distance falls to about 0.17 eV.", "Holes, whose edge lies at the zone-boundary point k = (0, 0.5, 0): 5.43 mₑ at 17° from a, 8.36 at 11° from [10−1] and 100 at 3° from the normal to the ac plane, with a harmonic mean of 9.56. Their density-of-states mass, with all bands and valleys, is 7.56 mₑ. At the edge's own wavevector, the next band lies 0.15 eV lower. Among the states within 0.1 eV of the edge, that vertical distance falls to about 0.06 eV."], "on_the_method": {"known_error": "We have no test on crystals of molecules or on bands as narrow as its electrons' and holes', whose masses depend strongly on the functional, and whose real carriers often hop as small polarons."}}, "run_times": {"this_property": ["r²SCAN+rVV10 single point with band energies, 4 runs (40 atoms, 3×3×3 k-mesh): from 19 s (bands at 58 k-points) to 57 s (bands at 320 k-points) on 16 vCPUs, summing to 2.8 min.", "BoltzTraP2, band interpolation and Boltzmann transport (40 atoms, 8 bands, 223 irreducible k-points): 4 s on 4 vCPUs (Intel Xeon).", "Together these used 45 vCPU-minutes."]}}